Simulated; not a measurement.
{"formula": "Ag2BiSbSe4", "space_group": "Imma", "property": "point defect", "of": {"defect": "Ag on Bi's site"}, "method": {"name": "HSE06 supercell at one k-point, with the atoms held where r²SCAN left them after a search in PBEsol, and corrected for its size", "program": "VASP 6.6.1, with our DFT code for the band gap and the permittivities, and pydefect 0.10.1 for the correction"}, "notes": ["Charges from 0 to −4 were calculated, in a supercell of 64 atoms whose images lie 11.6 Å apart. There, at one mean-value k-point, away from Γ, VASP relaxed 17 defect structures with PBEsol, and then, with r²SCAN, the best at each charge that the defect held. A relaxation stops, often at its first step in the second functional, once it is predicted to gain under 4 meV more in the first or 8 meV in the second, and that gain is counted. One that runs out of steps may have up to 50 meV left. The size correction (after Kumagai and Oba) uses a static permittivity of 80 to over 200 by axis.", "Each charge's spin was chosen at a k-point that splits degenerate levels, and in PBEsol unless another came close there, so a higher one may be the true one. Only the nearest neighbours are listed, so longer bonds may be left out.", "A shallow level's depth isn't the hybrid's own, since the model takes its mass and permittivity from the study in r²SCAN.", "The remaining notes are on the crystal's structure and ground state.", "r²SCAN puts Cu's and Ag's filled d levels too high, so such a compound's gap is typically 0.6 to 1.1 eV too narrow, and can close."], "caution": "Some of these results are doubtful; see the notes after them.", "values": {"host_band_gap_eV": 0.66, "stable_charges": [0, -1, -2], "further_charges_may_be_stable": true, "transition_levels": [{"charges": "0/-1", "above_valence_band_eV": 0.0, "below_conduction_band_eV": 0.66, "kind": "shallow acceptor"}, {"charges": "-1/-2", "above_valence_band_eV": 0.0, "below_conduction_band_eV": 0.66, "kind": "shallow acceptor"}]}, "structure": {"cell": {"a": 8.181, "b": 8.224, "c": 11.604}, "sites": [["Ag", "4a", 0, 0, 0], ["Ag", "4c", 0.25, 0.25, 0.25], ["Bi", "4b", 0, 0, 0.5], ["Sb", "4d", 0.25, 0.25, 0.75], ["Se", "8h", 0, 0.0015, 0.246], ["Se", "8i", 0.2419, 0.25, 0.0007]], "relaxed_in": "r²SCAN", "starting_structure": "a calculated one from the Alexandria database"}, "ground_state": {"method": "r²SCAN", "program": "our DFT code", "energy_above_hull_meV_per_atom": 18, "magnetic_order": "none"}, "notes_on_the_results": {"notes": ["VASP then ran HSE06 on two of the defect's structures and on the perfect cell, with the atoms held. Those are the states that were stable in r²SCAN or might become so, with any other spin that lay lowest in PBEsol but that neither of the two could hold, and the hybrid hasn't tested any other charge. The valence-band top is the perfect cell's highest level, moved by r²SCAN's step from its k-point to the true top, and the gap of 0.7 eV is HSE06's by our DFT code. These values leave out spin–orbit coupling, which narrows the ground state's gap by 0.08 eV.", "As the Fermi level rises through the gap, the defect's charge goes from 0 to −1, then −2. (0/−1) is shallow: no deeper state of its hole was found, and a hydrogen-like model with a calculated band mass of 0.31 free-electron masses binds it by under 0.01 eV. (−1/−2) is shallow: no deeper state of its hole was found, and a hydrogen-like model with a calculated band mass of 0.31 free-electron masses binds it by under 0.01 eV. No positive state was found to be stable in the gap.", "Counting from the valence-band top, the study from r²SCAN's energies, in the same gap, has (0/−1) shallow, under 0.01 eV from the valence-band top by a hydrogen-like model; (−1/−2) shallow, under 0.01 eV from the valence-band top by a hydrogen-like model.", "At a charge of −2, it has 6 Se at 2.75 to 3.02 Å, where Bi had 6 Se at 2.95 Å.", "In HSE06 some of the charge is in a band at a charge of −1, so that state is left out.", "Where Ag has a partly filled d or f shell, its levels are less sure, since its structures and spins come from semilocal functionals, and a hybrid too can misplace such a shell. No run was made at a positive charge, since the search stops where PBEsol shows no level of the defect's own for more holes, so such a state isn't ruled out.", "These further numbers aren't settled. A state at a charge of −1 isn't counted, since some of the charge is in a band. If it is counted, then by HSE06's own states, at −1 and −2, (−1/−2) lies 0.22 eV inside the valence band. The energy of so spread a hole depends on the cell. At its one k-point, the perfect crystal's highest filled level lies 0.34 eV below the valence-band top, and the hole gains up to 0.08 eV by exchange with itself."], "on_the_method": {"known_error": "This sort of defect wasn't checked systematically, but donors' levels deeper than 0.1 eV were 0.3 eV from measured ones on average, and anion vacancies' 0.5 eV."}}, "run_times": {"this_property": ["Our DFT code, HSE06 single point with band energies (16 atoms, 48 k-points, bands at 9 k-points): 6.2 min on 16 vCPUs (Intel Xeon).", "Our DFT code, HSE06 single point (16 atoms, 48 k-points): 3.6 min on 16 vCPUs (Intel Xeon).", "Our DFT code, r²SCAN single point with band energies (16 atoms, 48 k-points, bands at 4 k-points): 32 s on 4 vCPUs (Intel Xeon).", "Our DFT code, r²SCAN DFPT Γ-point phonons, permittivity and Born charges with their ground state (16 atoms, 72 k-points, 7×7×7 k-mesh for the density and further k-points of its own for the field's response): 9.0 min on 16 vCPUs (Intel Xeon).", "Our DFT code, r²SCAN DFPT Γ-point phonons with their ground state (16 atoms, 6×6×6 k-mesh): 6.0 min on 16 vCPUs (Intel Xeon).", "pydefect, finite-size charge corrections, 18 runs: 2 to 3 s each on 4 vCPUs (AMD EPYC), summing to 46 s.", "Its runs, timed or not, include those on the perfect crystal, and the semilocal search for the defect's structures."]}}